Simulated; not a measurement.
{"formula": "CaSi(PO4)2", "space_group": "C2/m", "property": "band gap under pressure", "method": {"name": "r²SCAN, from cells of slightly less and more volume with the shape and atoms relaxed, at 0 K", "program": "dft", "known_error": "In our tests of r²SCAN on nine mostly stiff crystals without moments, the gap's dE/d ln V was on average 1.0 eV from the measured one and its dE/dP 7 meV per GPa, though a soft crystal's error per GPa can be many times that."}, "notes": ["The remaining notes are on the crystal's structure and ground state.", "The gap in r²SCAN is typically 20 to 30% too narrow, by our tests."], "structure": {"cell": {"a": 7.652, "b": 4.995, "c": 6.903, "beta": 93.08}, "sites": [["Ca", "2a", 0, 0, 0], ["Si", "2c", 0, 0, 0.5], ["P", "4i", 0.3628, 0, 0.7119], ["O", "4i", 0.2223, 0, 0.5475], ["O", "4i", 0.3015, 0, 0.9148], ["O", "8j", 0.0217, 0.2465, 0.313]], "relaxed_in": "r²SCAN", "starting_structure": "a calculated one from the Open Quantum Materials Database"}, "values": {"gap_slope_with_pressure_meV_per_GPa": 69.0, "gap_slope_with_log_volume_eV": -6.08, "least_direct_gap_slope_with_log_volume_eV": -6.46, "hydrostatic_bulk_modulus_GPa": 88.2}, "ground_state": {"method": "r²SCAN", "program": "dft", "energy_above_hull_meV_per_atom": 17, "band_gap_eV": 6.39, "magnetic_order": "none"}, "notes_on_the_results": {"notes": ["With 2% less and more volume (steps of 0.02 in ln V), and the shape and atoms relaxed, the pressure changes by +1.85 and −1.68 GPa, which is a bulk modulus of 88.2 GPa. Each 1% of volume changes a by 0.39%, b by 0.10% and c by 0.50%, and the angles too.", "The r²SCAN gap changes by +118 meV when squeezed and by −125 meV when stretched, so dE/d ln V is −6.08 eV and dE/dP is 69.0 meV per GPa.", "The least direct gap changes by +123 meV when squeezed and by −135 meV when stretched, so its dE/d ln V is −6.46 eV and its dE/dP is 73.2 meV per GPa."]}, "run_times": {"this_property": ["r²SCAN relaxation in a fixed cell, 7 runs (12 atoms, 288 k-points): from 7 s (2 steps) to 17 s (6 steps) on 16 vCPUs (AMD EPYC), summing to 81 s.", "r²SCAN single point with band energies, 3 runs (12 atoms, 75 k-points, bands at 72 k-points): 10 to 11 s each on 4 vCPUs (AMD EPYC), summing to 31 s.", "Together these used 24 vCPU-minutes."]}}